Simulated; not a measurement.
{"formula": "CuCd2NpO6", "space_group": "C2/m", "property": "Mössbauer parameters", "of": {"nucleus": "237Np"}, "method": {"name": "r²SCAN", "program": "dft", "known_error": "In our tests its isomer shifts missed 6 measured ones by 6 mm/s on average, of a range of 92."}, "notes": ["The parameters are for atoms at rest. They are calculated with harder PAW data than usual. Velocities are for the γ ray of 59.54 keV. They are calculated without the U, on the structure and in the magnetic order that r²SCAN+U gave. The coupling is eQVzz, for the ground level's tabulated quadrupole moment Q of +3886 mb (Stone, IAEA, INDC(NDS)-0833, 2021).", "The isomer shift is against NpAl₂, from the density at the nucleus by a straight line that is fitted to the measured shifts of 6 sites. So few sites, of which only one is in a metal, make the known error itself unsure. The one of Np(VI) was missed by 16 mm/s when it was left out of the fit. We haven't compared this nucleus's calculated couplings with measured ones.", "Spin–orbit coupling is left out, which can move the gradients at and beside Np. In our tests it moved some heavy elements' by next to nothing, and Bi's in Bi₂Se₃ by over half.", "The gradients are those of the magnetic state, whose order, uneven filling of the orbitals or slight distortion can give a site a gradient or an asymmetry that the structure's symmetry forbids.", "The line was fitted to shifts from −57 to +35 mm/s, so one outside that range may be further off.", "The remaining notes are on the crystal's structure and ground state.", "A partly filled 5f shell has several states in r²SCAN, and a calculation can end in one that is up to 0.1 eV per atom above the lowest, with another gap and another ranking of the magnetic orders.", "The ground state's moments on neptunium are the spins alone, without the orbital moments that spin–orbit coupling brings. The real moments on neptunium, and their order, may be quite different, or they may vanish.", "r²SCAN puts the filled 5f levels of neptunium too high and the empty ones too low, so the real gap may be much wider than r²SCAN's, as it was by 1.5 to 2 eV in our tests of three dioxides.", "With spin–orbit coupling a gap in r²SCAN+U is usually too narrow, so it needn't be nearer the real one than the gap without.", "r²SCAN+U can choose the wrong magnetic order, or give one to a crystal that really has none."], "caution": "The crystal's structure or ground state is in some doubt; see the notes after the results.", "structure": {"cell": {"a": 10.064, "b": 5.623, "c": 5.313, "beta": 119.04}, "sites": [["Cu", "2a", 0, 0, 0], ["Cd", "4i", 0.2521, 0, 0.8096], ["Np", "2d", 0, 0.5, 0.5], ["O", "4i", 0.2957, 0, 0.4491], ["O", "8j", 0.0765, 0.2389, 0.8368]], "relaxed_in": "r²SCAN+U (U = 3 eV on Cu)", "starting_structure": "a calculated one from the Alexandria database"}, "values": {"sites": {"Np": {"isomer_shift_mm_per_s": -59, "quadrupole_coupling_mm_per_s": null}}}, "ground_state": {"method": "r²SCAN+U", "program": "dft", "energy_above_hull_meV_per_atom": 24, "magnetic_order": "antiferromagnetic"}, "notes_on_the_results": {"notes": ["At Np the calculation gives a quadrupole coupling eQVzz of +73.80 mm/s, from Vzz = +37.7 towards a neighbouring O and η = 0.34, with Vzz in 10²¹ V/m².", "No quadrupole coupling is given as a value, since the f shell may be partly filled, and this calculation can't be relied on for which of its orbitals are filled.", "No hyperfine field is given, since at Np it usually comes mostly from the 5f electrons' orbital moment, which needs spin–orbit coupling.", "The remaining notes are on the crystal's structure and ground state.", "The electrons with a U may settle in several states, and this is the lowest that a search found in this cell."]}, "run_times": {"this_property": ["r²SCAN single point (20 atoms, 36 k-points, spin-polarised): 81 s on 4 vCPUs (Intel Xeon).", "r²SCAN single point (20 atoms, 150 k-points, spin-polarised): 33 s on 16 vCPUs (AMD EPYC).", "r²SCAN single point with electric field gradients (20 atoms, 150 k-points, spin-polarised, 800 eV cutoff): 88 s on 16 vCPUs (AMD EPYC).", "Together these used 38 vCPU-minutes."]}}